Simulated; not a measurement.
{"formula": "CsSb2S4", "space_group": "P-1", "property": "relaxed structure and formation energy", "method": {"name": "r²SCAN+rVV10", "program": "dft", "known_error": "On compounds with a large volume per atom in our tests, it missed measured formation enthalpies by 0.06 eV per atom and volumes by 1.7% on average. Its competing phases and elements may have used one too. Put on one zero, their energies agreed within 0.13 meV per atom in nine of ten, but about one magnetic run in fifty ended in another state."}, "notes": ["A learned potential took the relaxation's first steps, and DFT finished it. No distortion of lower symmetry was looked for, except any that an order of spins or orbitals brings, so the crystal may be unstable against one.", "The values with spin–orbit coupling rest on a further run, with no atom moved. All the others leave it out.", "The hull is built from a list of measured and predicted phases of these elements, in the same method. Most of those were relaxed by a learned potential and then loosely by DFT, which in a few left the potential's cell as it was.", "A label such as Sb1 counts that element's sites, in the structure's order.", "The formation energy is relative to bcc Cs, rhombohedral Sb and orthorhombic S₈.", "Our list of phases has no other structure of this formula, so none was compared.", "The gap in r²SCAN+rVV10 is typically 20 to 30% too narrow, by our tests."], "structure": {"cell": {"a": 6.383, "b": 6.738, "c": 9.598, "alpha": 80.46, "beta": 88.55, "gamma": 75.43}, "sites": [["Cs", "2i", 0.177, 0.1653, 0.0667], ["Sb", "2i", 0.1612, 0.1842, 0.5468], ["Sb", "2i", 0.4195, 0.5952, 0.6763], ["S", "2i", 0.0863, 0.4779, 0.7154], ["S", "2i", 0.2068, 0.8445, 0.4072], ["S", "2i", 0.3142, 0.928, 0.7644], ["S", "2i", 0.4084, 0.577, 0.0759]], "relaxed_in": "r²SCAN+rVV10", "before_relaxation": {"source": "a calculated one from the Materials Project", "space_group": "P-1", "cell": {"a": 6.668, "b": 6.719, "c": 9.718, "alpha": 80.54, "beta": 89.62, "gamma": 76.24}, "sites": [["Cs", "2i", 0.1867, 0.1592, 0.0743], ["Sb", "2i", 0.1556, 0.1836, 0.5511], ["Sb", "2i", 0.4032, 0.594, 0.6798], ["S", "2i", 0.0874, 0.4716, 0.7208], ["S", "2i", 0.1981, 0.8411, 0.413], ["S", "2i", 0.303, 0.9269, 0.7663], ["S", "2i", 0.4176, 0.5726, 0.0768]]}}, "values": {"formation_energy_eV_per_atom": -0.652, "energy_above_hull_meV_per_atom": 0, "cohesive_energy_eV_per_atom": 3.32, "band_gap_eV": 1.43, "gap_is_direct": false, "least_direct_gap_eV": 1.83, "density_g_per_cm3": 4.25, "volume_Å3_per_atom": 28.14, "magnetic_order": "none", "formation_energy_with_spin_orbit_eV_per_atom": -0.646, "band_gap_with_spin_orbit_eV": 1.42, "least_direct_gap_with_spin_orbit_eV": 1.82, "dimensions_of_bonding": 3, "is_polar": false, "nearest_neighbours_Å": {"S–S": 2.09, "Sb–S": 2.43, "Cs–S": 3.47}, "neighbours": {"Cs": "10 S at 3.47 to 3.88 Å", "Sb1": "5 S (4 at 2.43 to 2.79 and 1 at 3.24 Å)", "Sb2": "4 S (3 at 2.45 to 2.61 and 1 at 2.99 Å) [SbS₄, all to one side, with angles of 84 to 173°; 1 more S at 3.50 Å]", "S1": "3 Sb (1 at 2.45, 1 at 2.70 and 1 at 3.24 Å, the nearest two 99° apart) and 2 Cs at 3.53 and 3.64 Å", "S2": "3 Sb (1 at 2.43, 1 at 2.79 and 1 at 2.99 Å) and 1 Cs at 3.59 Å", "S3": "2 Sb at 2.46 and 2.52 Å (103° apart) and 3 Cs (2 at 3.53 and 1 at 3.64 Å)", "S4": "1 S at 2.09 Å, 1 Sb at 2.61 Å (S–S–Sb 108°) and 4 Cs at 3.47 to 3.88 Å"}, "shortest_distances_of_other_pairs_Å": {"Sb–Sb": 3.82, "Cs–Cs": 3.91}, "lowest_mixture_of_other_formulas": [{"formula": "Cs2Sb4S7", "space_group": "P2_1/c", "share_of_atoms": 0.735, "formation_energy_eV_per_atom": -0.687, "structure_is_from": "the Materials Project"}, {"formula": "CsSbS6", "space_group": "P2_1/c", "share_of_atoms": 0.143, "formation_energy_eV_per_atom": -0.462, "structure_is_from": "the Materials Project"}, {"formula": "Cs4Sb14S23", "space_group": "P-1", "share_of_atoms": 0.122, "formation_energy_eV_per_atom": -0.56, "structure_is_from": "the Materials Project"}], "energy_above_that_mixture_meV_per_atom": -13}, "measured": ["The measured optical gap is 2.05 eV, at an unstated temperature, taken here to be of the form with space group P-1 (quoted by He et al., arXiv:1904.12431, 2019).", "Measured: band gap 2.05 eV (experimental gap quoted from McCarthy and Kanatzidis)."], "notes_on_the_results": {"notes": ["Through its 5 S, Sb1 shares edges with 4 Sb, and a corner with 1 Sb (Sb–S–Sb 99°). Through its 4 S, Sb2 shares edges with 2 Sb, and a corner with 1 Sb (Sb–S–Sb 99°). That count leaves out Cs.", "No moments survive from a start with parallel spins.", "The band gap is indirect, from the zone-boundary point k = (0, 0, 0.5) to the zone-boundary point k = (0.5, 0.5, 0). The least direct gap lies at a point near k = (0.54, 0.32, 0.13). Here k is in the reciprocal axes of the conventional cell."]}, "run_times": {"relaxation_and_ground_state": ["r²SCAN+rVV10 single point (14 atoms, 24 k-points, spin-polarised): 4 s on one H100 GPU.", "r²SCAN+rVV10 single point, 2 runs (14 atoms): 6 s (18 k-points) and 32 s (120 k-points) on 4 vCPUs.", "r²SCAN+rVV10 relaxation (14 atoms, 24 k-points, 10 steps): 51 s on 4 vCPUs (Intel Xeon Platinum 8488C).", "r²SCAN+rVV10 relaxation (14 atoms, 24 k-points, 2 steps): 3 s on one H100 GPU.", "r²SCAN+rVV10 single point with band energies (14 atoms, 24 k-points, bands at 115 k-points): 9 s on 16 vCPUs (AMD EPYC).", "r²SCAN+rVV10 single point with band energies (14 atoms, 24 k-points, bands at 44 k-points): 3 s on one H100 GPU.", "r²SCAN+rVV10 single point with band energies, 2 runs (14 atoms, 24 k-points, bands at 15 k-points): 7 to 8 s each on 4 vCPUs (AMD EPYC 9R45).", "r²SCAN+rVV10+SOC single point with band energies (14 atoms, 18 k-points, bands at 14 k-points): 9 s on 16 vCPUs (AMD EPYC).", "Together these used 12 vCPU-minutes and 10 s of an H100."]}}